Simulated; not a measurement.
{"series": "BH* → B* + H* on Mo(110)", "what_changes": "the layer that covers the face", "about": "These values are gathered from the members' own records, and the series may have further members that aren't given here. A pair of members is compared in the methods that have both. The methods disagree on it if two put it in opposite orders, each by more than any stated margin, and it's otherwise too close to tell if one is within that margin. Signs are counted likewise. A percentage is null where the mean size is within the margin. Agreement between methods doesn't show that they're right.", "quantities": [{"quantity": "the top above the reactants, in eV", "methods_and_checks": ["Plane-wave PAW DFT. rev-vdW-DF2 made the structures and vibrations, from starts that learned potentials proposed, and r²SCAN+rVV10, optB88-vdW and RPBE are single points on those structures. optB88-vdW is close kin to rev-vdW-DF2, so their agreement shows little. RPBE has no dispersion, so it binds large fragments too weakly, to the slab and to each other. A star marks what is adsorbed. Energies are electronic, with no zero-point energy unless they say so. PET-MAD ran with D3 dispersion. A covered cell keeps its whole layer, and no barrier to getting through that is counted. Against 15 barriers of small molecules on Ru, Rh, Ir and NiAl, derived from measurements (three are those of functionals that match molecular beams, one of them RPBE), the mean absolute error was 0.41 eV (46% of the mean size) in rev-vdW-DF2, 0.50 (55%) in r²SCAN+rVV10, 0.35 (39%) in optB88-vdW and 0.16 (18%) in RPBE. On average rev-vdW-DF2 put the 7 from the gas 0.56 eV (77%) too low, the 5 splittings on the surface 0.29 eV (31%) too low and the 3 recombinations 0.28 eV (22%) too high. In rev-vdW-DF2, 29 differences between them of over 0.2 eV (0.87 on average) were 58% off, and 86% had the right sign. So rev-vdW-DF2 missed our pass mark (0.2 eV and 25%, with differences under 50% off and 85% right in sign). RPBE met it. Trends between faces are barely tested. No measured case had a halogen, a precursor or a large ligand, or was on Mo or a silicide. That check is of clean faces. Among spectators only two values were checked, water's binding among O on Ru and CO's barrier to burning among O on Rh (with 0.44 of a layer, against the measured 0.5), and the mean absolute error was 0.18 eV (20% of the mean size) in rev-vdW-DF2, 0.33 (37%) in r²SCAN+rVV10, 0.18 (21%) in optB88-vdW and 0.27 (30%) in RPBE. These are too few for a pass."], "members": [{"member": "none", "rev-vdW-DF2": 0.42, "r²SCAN+rVV10": 0.39, "optB88-vdW": 0.47, "RPBE": 0.44}, {"member": "O*, 9 in the cell, or 8.0 a nm²", "note": "Its own record lists doubts.", "rev-vdW-DF2": 0.5, "r²SCAN+rVV10": 0.46, "optB88-vdW": 0.65, "RPBE": 0.63}, {"member": "Cl*, 10 in the cell, or 8.9 a nm²", "note": "Its own record lists doubts. ", "rev-vdW-DF2": 1.02, "r²SCAN+rVV10": 1.02, "optB88-vdW": 1.11, "RPBE": 1.02}, {"member": "F*, 12 in the cell, or 10.7 a nm²", "note": "Its own record lists doubts. ", "rev-vdW-DF2": 0.67, "r²SCAN+rVV10": 0.74, "optB88-vdW": 0.78, "RPBE": 0.76}, {"member": "B*, 26 in the cell, or 23.2 a nm²", "rev-vdW-DF2": 0.07, "r²SCAN+rVV10": 0.15, "optB88-vdW": 0.12, "RPBE": 0.13}], "agreement": {"margin": 0.05, "all methods but RPBE": {"on_each_member's_sign": {"agree": 5, "disagree": 0}, "on_each_pair's_order": {"agree": 10, "disagree": 0}}, "all methods": {"on_each_member's_sign": {"agree": 5, "disagree": 0}, "on_each_pair's_order": {"agree": 10, "disagree": 0}}, "r²SCAN+rVV10 against rev-vdW-DF2": {"on_each_member's_sign": {"agree": 5, "disagree": 0}, "on_each_pair's_order": {"agree": 10, "disagree": 0}, "mean_difference": 0.016, "mean_absolute_difference_as_percent_of_the_mean_size": 8.2, "mean_absolute_difference_in_changes_between_members_as_percent_of_their_mean_size": 15.8}, "optB88-vdW against rev-vdW-DF2": {"on_each_member's_sign": {"agree": 5, "disagree": 0}, "on_each_pair's_order": {"agree": 10, "disagree": 0}, "mean_difference": 0.09, "mean_absolute_difference_as_percent_of_the_mean_size": 16.8, "mean_absolute_difference_in_changes_between_members_as_percent_of_their_mean_size": 12.1}, "RPBE against rev-vdW-DF2": {"on_each_member's_sign": {"agree": 5, "disagree": 0}, "on_each_pair's_order": {"agree": 10, "disagree": 0}, "mean_difference": 0.06, "mean_absolute_difference_as_percent_of_the_mean_size": 11.2, "mean_absolute_difference_in_changes_between_members_as_percent_of_their_mean_size": 15.3}}}]}